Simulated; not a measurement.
{"formula": "CaZrO3", "space_group": "Pnma", "property": "relaxed structure and formation energy", "method": {"name": "r²SCAN", "program": "dft", "known_error": "On oxides and halides in our tests, it missed measured formation enthalpies by 0.07 eV per atom and volumes by 1% on average. Its competing phases and elements may have used any of our builds. Put on one zero, their energies agreed within 0.13 meV per atom in nine of ten, but about one magnetic run in fifty ended in another state."}, "notes": ["A learned potential took the relaxation's first steps, and DFT finished it. No distortion of lower symmetry was looked for, except any that an order of spins or orbitals brings, so the crystal may be unstable against one.", "The hull is built from a list of measured and predicted phases of these elements, in the same method. Most of those were relaxed by a learned potential and then loosely by DFT, which in a few left the potential's cell as it was.", "In our tests the cohesive energies of 22 transition metals missed by 0.4 eV per atom on average, and a compound carries its elements' errors in proportion.", "A label such as O1 counts that element's sites, in the structure's order.", "A crystal with this formula and space group has been made, but this one began from another, predicted structure, and needn't have the same arrangement of atoms.", "The formation energy is relative to fcc Ca, ω-Zr (lower in r²SCAN than its usual form) and O₂ molecules.", "The gap in r²SCAN is typically 20 to 30% too narrow, by our tests."], "values": {"formation_energy_eV_per_atom": -3.535, "energy_above_hull_meV_per_atom": 59, "cohesive_energy_eV_per_atom": 6.79, "band_gap_eV": 4.14, "gap_is_direct": true, "least_direct_gap_eV": 4.14, "density_g_per_cm3": 4.95, "volume_Å3_per_atom": 12.04, "magnetic_order": "none", "dimensions_of_bonding": 3, "is_polar": false, "nearest_neighbours_Å": {"Zr–O": 2.04, "Ca–O": 2.29}, "neighbours": {"Ca": "8 O at 2.29 to 2.69 Å", "Zr": "7 O at 2.04 to 2.34 Å", "O1": "3 Zr (2 at 2.15 and 1 at 2.34 Å) and 2 Ca at 2.59 and 2.69 Å", "O2": "1 Zr at 2.04 Å and 4 Ca (2 at 2.29 and 2 at 2.45 Å)", "O3": "3 Zr (2 at 2.16 and 1 at 2.30 Å) and 2 Ca at 2.55 Å"}, "shortest_distances_of_other_pairs_Å": {"Ca–Ca": 3.16, "Ca–Zr": 3.22, "Zr–Zr": 3.26}, "lowest_mixture_of_other_formulas": [{"formula": "Ca2ZrO4", "space_group": "Pbam", "share_of_atoms": 0.583, "formation_energy_eV_per_atom": -3.494, "structure_is_by_analogy": true}, {"formula": "Ca2Zr7O16", "space_group": "R-3", "share_of_atoms": 0.417, "formation_energy_eV_per_atom": -3.687, "structure_is_by_analogy": true}], "energy_above_that_mixture_meV_per_atom": 39}, "measured": ["Measured: density 4.621 g/cm³ (perovskite type, X-ray cell volume).", "Measured: formation enthalpy -1767 kJ/mol (298 K, Kubaschewski's thermochemical tables).", "Measured: formation enthalpy -1766.9 kJ/mol (perovskite, 298.15 K).", "Measured: formation enthalpy -1766.9 kJ/mol, or -3.6625 eV/atom (perovskite, 298.15 K).", "Measured: volume 12.87 Å³/atom (diffraction)."], "structure": {"cell": {"a": 5.883, "b": 3.258, "c": 12.562}, "sites": [["Ca", "4c", 0.1551, 0.25, 0.204], ["Zr", "4c", 0.2581, 0.25, 0.9523], ["O", "4c", 0.0226, 0.25, 0.4089], ["O", "4c", 0.1565, 0.25, 0.7975], ["O", "4c", 0.3666, 0.25, 0.5483]], "relaxed_in": "r²SCAN", "before_relaxation": {"source": "a calculated one from the Alexandria database", "space_group": "Pnma", "cell": {"a": 5.941, "b": 3.288, "c": 12.741}, "sites": [["Ca", "4c", 0.1578, 0.25, 0.2035], ["Zr", "4c", 0.2574, 0.25, 0.9518], ["O", "4c", 0.023, 0.25, 0.4089], ["O", "4c", 0.1548, 0.25, 0.797], ["O", "4c", 0.3667, 0.25, 0.5486]]}}, "notes_on_the_results": {"notes": ["Through its 8 O, Ca shares faces with 4 Ca and 1 Zr, edges with 4 Zr, and corners with 4 Ca and 5 Zr. Through its 7 O, Zr shares a face with 1 Ca, edges with 4 Ca and 6 Zr, and corners with 5 Ca.", "The crystal lies 59 meV per atom above another structure of this formula, a measured one (COD 1532747) in space group Pnma too but with its atoms arranged differently. That structure has a formation energy of −3.595 eV per atom and 12.9 Å³ per atom, and is listed with 20 atoms in its primitive cell. On its own mesh of k-points, that structure's gap is 4.6 eV in r²SCAN.", "No moments survive from a start with parallel spins.", "The band gap is direct, at Γ."]}, "run_times": {"relaxation_and_ground_state": ["The learned potential PET-MAD, first guess at the structure, which DFT may not use (20 atoms): 14 s on 4 vCPUs (AMD EPYC).", "r²SCAN single point, 2 runs (20 atoms): 20 s (40 k-points, spin-polarised) and 24 s (160 k-points) on 4 vCPUs (AMD EPYC).", "r²SCAN relaxation (20 atoms, 40 k-points, 5 steps): 19 s on 4 vCPUs (AMD EPYC).", "r²SCAN single point with band energies (20 atoms, 40 k-points, bands at 76 k-points): 11 s on 16 vCPUs (AMD EPYC).", "r²SCAN single point with band energies (20 atoms, 40 k-points, bands at 4 k-points): 15 s on 4 vCPUs (AMD EPYC).", "Together these used 9.1 vCPU-minutes."]}}